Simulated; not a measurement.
{"series": "The resistance of grain boundaries in CoAl (CsCl type): the misorientation of the (111) twin, on other planes through [1-10]", "what_changes": "the plane's inclination to (111). A member keeps its usual name, which may be another description of the same boundary.", "about": "These values are gathered from the members' own records, and the series may have further members that aren't given here. A pair of members is compared in the methods that have both. The methods disagree on it if two put it in opposite orders, each by more than any stated margin, and it's otherwise too close to tell if one is within that margin. Signs are counted likewise. A percentage is null where the mean size is within the margin. Agreement between methods doesn't show that they're right.", "quantities": [{"quantity": "the specific resistance at 300 K, in fΩ m²", "methods_and_checks": [{"for": ["Σ3 (111)[1-10] symmetric tilt boundary, at 0.0°", "Σ3 (552)/(112)[1-10] asymmetric tilt boundary, at 19.5°", "Σ3 (441)/(225)[1-10] asymmetric tilt boundary, at 25.2°", "Σ3 (110)/(114)[1-10] asymmetric tilt boundary, at 35.3°", "Σ3 (22-1)/(001)[1-10] asymmetric tilt boundary, at 54.7°", "Σ3 (11-1)/(-1-15)[1-10] asymmetric tilt boundary, at 70.5°", "Σ3 (44-5)/(-2-27)[1-10] asymmetric tilt boundary, at 76.7°"], "about": "The resistance leaves out the perfect crystals' ballistic one. We found no usable measurement of the resistance of a boundary or fault in such a compound. On elemental metals' clean boundaries this method missed its lab check, as in earlier studies, since real polycrystals resisted up to several times as much."}, {"for": ["Σ3 (55-1)/(117)[1-10] asymmetric tilt boundary, at 43.3°", "Σ3 (112)[1-10] symmetric tilt boundary, at 90°"], "about": "The resistance leaves out the perfect crystals' ballistic one. We found no usable measurement of the resistance of a boundary or fault in such a compound. On elemental metals' clean boundaries this method missed its lab check, as in earlier studies, since real polycrystals resisted up to several times as much."}], "members": [{"member": "Σ3 (111)[1-10] symmetric tilt boundary, at 0.0°"}, {"member": "Σ3 (552)/(112)[1-10] asymmetric tilt boundary, at 19.5°"}, {"member": "Σ3 (441)/(225)[1-10] asymmetric tilt boundary, at 25.2°"}, {"member": "Σ3 (110)/(114)[1-10] asymmetric tilt boundary, at 35.3°"}, {"member": "Σ3 (55-1)/(117)[1-10] asymmetric tilt boundary, at 43.3°"}, {"member": "Σ3 (22-1)/(001)[1-10] asymmetric tilt boundary, at 54.7°"}, {"member": "Σ3 (11-1)/(-1-15)[1-10] asymmetric tilt boundary, at 70.5°"}, {"member": "Σ3 (44-5)/(-2-27)[1-10] asymmetric tilt boundary, at 76.7°"}, {"member": "Σ3 (112)[1-10] symmetric tilt boundary, at 90°"}]}]}